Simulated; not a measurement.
{"formula": "BiB3O6", "space_group": "Pca2_1", "property": "doping limits", "method": {"name": "r²SCAN supercells of the charged native defects, at one k-point, corrected for their size, and set against HSE06's band edges", "program": "VASP 6.6.1, with our DFT code for the band edges and the permittivity, and pydefect 0.10.1 for the correction", "known_error": "Where two crystals' limits differed by 0.75 eV or more, the one with the lower value had reached the higher measured carrier density in 26 of 26 p-type pairs, mostly against three oxides, and 36 of 47 n-type ones, and in wide gaps the limits can be too hopeful by 0.7 eV or more."}, "notes": ["The limits are from vacancies of Bi, B and O; interstitial Bi, B and O; the antisites O on B, O on Bi, B on O and Bi on O. Of the sites of O, only three were calculated. Net charges are in brackets, with any spin. With its electrons paired, each is taken at its usual charges, or, if it has none, at growing charges of both signs, up to one that is too great for it, and beyond 4 only as far as its ions' full charges lead. Unpaired electrons are tried where one of those states has a level for them. A listed state needn't be the defect's stable one anywhere in the gap, and at a high charge may include carriers that the host traps beside it. The supercell has 160 atoms, and its images lie 8.9 Å apart. There, at one mean-value k-point, away from Γ, VASP relaxed 139 defect structures with PBEsol, and then, with r²SCAN, each defect's best at each charge that it held. A relaxation stops, often at its first step in the second functional, once it is predicted to gain under 4 meV more in the first or 8 meV in the second, and that gain is counted. One that runs out of steps may have up to 50 meV left. The size correction (after Kumagai and Oba) uses a static permittivity of 16 to 27 by axis.", "A limit is the Fermi level at which the first of these native defects costs nothing, and says nothing of whether a dopant dissolves or is shallow.", "The remaining notes are on the crystal's structure and ground state.", "With spin–orbit coupling a gap in r²SCAN is usually too narrow, so it needn't be nearer the real one than the gap without."], "caution": "Some of these results are doubtful; see the notes after them.", "values": {"host_band_gap_eV": 5.37, "p_type_limit_above_valence_band_eV": null, "n_type_limit_below_conduction_band_eV": 1.41, "growth_for_these_limits": "the best for each doping"}, "structure": {"cell": {"a": 18.464, "b": 4.461, "c": 4.288}, "sites": [["Bi", "4a", 0.1622, 0.1548, 0], ["B", "4a", 0.0016, 0.8245, 0.0808], ["B", "4a", 0.0723, 0.6717, 0.5529], ["B", "4a", 0.2128, 0.634, 0.5298], ["O", "4a", 0.0181, 0.8722, 0.7263], ["O", "4a", 0.0602, 0.3617, 0.628], ["O", "4a", 0.0679, 0.7365, 0.2231], ["O", "4a", 0.1458, 0.7572, 0.6621], ["O", "4a", 0.2116, 0.3093, 0.5374], ["O", "4a", 0.2244, 0.7466, 0.2114]], "relaxed_in": "r²SCAN", "starting_structure": "a calculated one from the Materials Project"}, "ground_state": {"method": "r²SCAN", "program": "our DFT code", "energy_above_hull_meV_per_atom": 0, "magnetic_order": "none"}, "notes_on_the_results": {"notes": ["Aligned by the mean electrostatic potential, HSE06's valence-band top lies 0.68 eV below r²SCAN's, and its conduction-band bottom 0.25 eV above r²SCAN's, whose gap is 4.45 eV with the supercell's settings. These values leave out spin–orbit coupling, which narrows the ground state's gap by 1.05 eV. The chemical potentials are bounded by the crystal's competing phases, calculated in our DFT code with r²SCAN at 0 K, and by O₂ at 1000 K and 1 bar, with free energies from CODATA and the NIST-JANAF tables. Any lower form of its own formula is ignored.", "p-type limit: not settled, since the atoms didn't settle around one form of B on O (5+), which might pin first. The structures that did settle put it at 1.49 eV or more, counted from the valence-band top into the gap. With the Fermi level at that value, the O vacancy (2+) costs nothing. This is with chemical potentials, counted from the elements at 0 K, of −2.34 eV for Bi, −4.71 eV for B and −1.10 eV for O, in equilibrium with O₂ gas at 1000 K and 1 bar and solid B₂O₃ from the Materials Project.", "In that growth, with the Fermi level at the valence-band top, the formation energies, in the order in which the donors would pin it, are −2.99 eV for the O vacancy (2+), −2.60 eV for Bi on O (5+), −1.42 eV for interstitial B (3+), −1.35 eV for B on O (5+), −0.35 eV for Bi on O (4+, spin 1/2), 0.49 eV for B on O (4+, spin 1/2), 0.87 eV for interstitial Bi (4+, spin 1/2), 1.55 eV for interstitial Bi (5+), 1.62 eV for interstitial Bi (3+), 1.85 eV for Bi on O (3+), 1.87 eV for B on O (3+), 0.69 eV for the O vacancy (+, spin 1/2), 1.78 eV for interstitial B (2+, spin 1/2), 5.46 eV for O on B (3+), 4.97 eV for B on O (2+, spin 1/2), 5.19 eV for interstitial Bi (2+, spin 1/2), 5.26 eV for Bi on O (2+, spin 1/2), 5.96 eV for O on B (2+, spin 1/2), 6.51 eV for O on B (+), 7.73 eV for B on O (+) and 8.68 eV for Bi on O (+). Where a defect costs more at a greater charge, by these energies it never takes that charge with the Fermi level in the gap. Around the O vacancy (2+), its nearest B (at first 1.45 Å away) moves about 0.55 Å outwards.", "n-type limit: 1.41 eV, counted from the conduction-band bottom into the gap. With the Fermi level there, the B vacancy (3−) costs nothing. This is in the growth that favours n-type doping most, with chemical potentials, counted from the elements at 0 K, of 0.00 eV for Bi, −2.37 eV for B and −2.66 eV for O, in equilibrium with elemental Bi and solid B₂O₃ from the Materials Project.", "In that growth, with the Fermi level at the conduction-band bottom, the formation energies, in the order in which the acceptors would pin it, are −4.22 eV for the B vacancy (3−), −4.20 eV for the Bi vacancy (3−), −0.48 eV for the Bi vacancy (2−, spin 1/2), −0.42 eV for the B vacancy (2−, spin 1/2), 0.89 eV for O on B (3−), 1.66 eV for O on Bi (3−), 2.00 eV for interstitial O (2−), 3.18 eV for B on O (3−), 3.16 eV for O on Bi (2−, spin 1/2), 3.51 eV for O on B (2−, spin 1/2), 4.34 eV for B on O (2−, spin 1/2), 3.72 eV for interstitial O (−, spin 1/2), 5.39 eV for B on O (−), 6.07 eV for O on Bi (−), 7.18 eV for Bi on O (−) and 7.22 eV for O on B (−). For O on B (5−) there is only a rough estimate from PBEsol, by which it would pin the Fermi level later. Around the B vacancy (3−), its 4 nearest O (at first 1.42 to 1.56 Å away) move about 0.2 Å outwards.", "HSE06 often falls short in a gap this wide. DD-RSH-CAM, a hybrid whose exact exchange follows the crystal's screening in r²SCAN, puts the band edges 6.5 eV apart, by our DFT code and without spin–orbit coupling. In oxides that is often 0.5 eV or more too wide. With its edges in place of HSE06's, the same defects would give an n-type limit of 1.81 eV. In our tests on four oxides and nitrides, published n-type limits lay within about 0.2 eV of DD-RSH-CAM's, and three p-type ones between the two hybrids'.", "O on Bi (+) is left out, since it doesn't hold that charge here, and takes electrons from the valence band or from distant atoms. O on Bi (5−), O on Bi (4−), Bi on O (3−) and Bi on O (2−) are left out, since each doesn't hold that charge here, and gives electrons to the conduction band or to distant atoms. Whether a defect holds a charge was tested only in PBEsol or r²SCAN, so a state that is left out might be held with the Fermi level between r²SCAN's band edge and HSE06's. One of the runs for O on Bi (5−) gave no usable energy, so a cheaper form may have been missed. A hole or an electron in a wide orbital that is made of a band's own states is taken to move with that band's edge from r²SCAN to HSE06. The formation energies above include that change, which is 1.35 eV for interstitial Bi (5+).", "The remaining notes are on the crystal's structure and ground state.", "Without spin–orbit coupling, a wide gap in r²SCAN of an oxide of Bi is typically within about 10% of the measured edge of absorption."]}, "run_times": {"this_property": ["Our DFT code, r²SCAN single point (40 atoms, 30 k-points): 19 s on 4 vCPUs (AMD EPYC).", "Our DFT code, HSE06 single point with band energies (40 atoms, 18 k-points, bands at 5 k-points): 3.0 min on 16 vCPUs (AMD EPYC).", "Our DFT code, r²SCAN single point with band energies (40 atoms, 50 k-points, bands at 4 k-points): 15 s on 16 vCPUs (AMD EPYC).", "Our DFT code, r²SCAN DFPT Γ-point phonons, permittivity and Born charges with their ground state (40 atoms, 30 k-points, further k-points of its own for the field's response): 2.3 min on 16 vCPUs (AMD EPYC).", "pydefect, finite-size charge corrections, 178 runs: 2 to 5 s each on 4 vCPUs, summing to 9.9 min.", "Our DFT code, r²SCAN DFPT permittivity and Born charges with their ground state (40 atoms, 30 k-points, further k-points of its own for the field's response): 37 s on 16 vCPUs (AMD EPYC).", "Our DFT code, RPA@r²SCAN dielectric matrix at one q-point with its ground state (40 atoms, 4 k-points, 1,473 empty bands, 150 eV screening cutoff): 1.9 min on 16 vCPUs (Intel Xeon).", "Our DFT code, DD-RSH-CAM single point (40 atoms, 18 k-points): 75 s on 16 vCPUs (Intel Xeon).", "Our DFT code, DD-RSH-CAM's screened stand-in single point with band energies (40 atoms, 18 k-points, bands at 5 k-points): 2.4 min on 16 vCPUs (Intel Xeon).", "Its runs, timed or not, include those on the perfect crystal, and any on an element, but not those behind its hull of competing phases."]}}